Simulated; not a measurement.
{"formula": "Ca2NiIr3Si4", "space_group": "P-4m2", "property": "optical response and colour of a metal", "method": {"name": "r²SCAN", "program": "dft", "known_error": "In our tests on 21 metals, its reflectance near 633 nm missed the measured one by 4 percentage points in the median, but by 19 to 28 in copper, TiN and AuAl₂, and in an earlier test by 38 in VN."}, "notes": ["The spectrum is that of independent particles, without local fields or spin–orbit coupling. The free electrons' damping isn't calculated, but taken as 0.1 eV. The transitions between bands are smeared by 0.1 eV, and their lifetimes, which would smooth peaks and dips, are left out.", "A reflectance is a flat surface's at normal incidence, and the colour is that of its mirror reflection in daylight. They and ε are means over polarisations. The film is free-standing and has that mean ε, and the sunlight is AM1.5G. The sphere is far smaller than the wavelength, and a value for a range is a mean over photon energy.", "The lowest plasmon is taken as the first energy at which ε₁ rises through zero with an ε₂ under 2, or under 5 if that zero is sharp. The strongest peak of energy loss can lie far higher. Over 8 eV ε₁ often grazes zero, so the plasmon can be many eV wide, and another zero could have counted. Its energy hasn't been tested against measurement."], "values": {"unscreened_plasma_energy_of_free_electrons_eV": 4.04, "least_unscreened_plasma_energy_over_polarisations_eV": 2.34, "polarisation_of_plasmon_and_onset": "across c", "lowest_plasmon_eV": 18.6, "interband_onset_eV": null, "reflectance_percent": {"450 nm": 48, "550 nm": 57, "633 nm": 67, "650 nm": 68}, "permittivity_at_633_nm": {"ε1": -11, "ε2": 13}, "interband_ε2": {"0.5 eV": 74, "0.75 eV": 61, "1 eV": 48, "1.25 eV": 39, "1.5 eV": 26, "2 eV": 12, "3 eV": 9.6, "5 eV": 4.7}, "plasmonic_quality_−ε1/ε2_at_633_nm": 0.86, "colour_CIELAB": {"L*": 81, "a*": 5, "b*": 10, "C*": 11}, "sunlight_absorbed_by_an_opaque_piece_percent": 35, "daylight_through_a_10_nm_film_percent": 37, "width_of_hyperbolic_range_eV": 0.0, "absorption_of_a_small_sphere_in_water_um2_per_um3": {"400 to 700 nm": 23, "700 to 1350 nm": 4.3}, "mean_interband_ε2_from_800_to_2500_nm": 49}, "structure": {"cell": {"a": 4.052, "c": 9.994}, "sites": [["Ca", "2g", 0, 0.5, 0.2486], ["Ni", "1a", 0, 0, 0], ["Ir", "1b", 0.5, 0.5, 0], ["Ir", "2g", 0, 0.5, 0.6306], ["Si", "1c", 0.5, 0.5, 0.5], ["Si", "1d", 0, 0, 0.5], ["Si", "2g", 0, 0.5, 0.8751]], "relaxed_in": "r²SCAN", "starting_structure": "a calculated one from the Alexandria database"}, "ground_state": {"method": "r²SCAN", "program": "dft", "energy_above_hull_meV_per_atom": 71, "magnetic_order": "none"}, "notes_on_the_results": {"notes": ["The free electrons' plasma energy is 4.04 eV (4.7 across c and 2.3 along c). The plasmon is given for light polarised across c, where the crystal conducts best. That polarisation's ε₁ first rises through zero at 4.46 eV, but with an ε₂ of 5.0 that is too damped to count as a plasmon. The lowest zero that is sharp, or has little loss, is the plasmon at 18.60 eV.", "For light polarised across c, the ε₂ of the transitions between bands is already over 1 at 0.3 eV, the lowest energy that is looked at, so no onset is given. A clear window, in which it stays under 1 just above the plasmon, is looked for only where the plasmon lies under 5 eV.", "At 633 nm, by axis, ε is −7.6 + 13i across c and −18 + 12i along c. Depending on the polarisation, it reflects 61% across c and 79% along c, a contrast of 18 points.", "Between 0.5 and 5 eV, a small sphere of it in water absorbs with its most prominent peak at 4.82 eV, where its cross-section for each volume is 60 μm² per μm³ and ε is 0.70 + 4.5i for the polarisation that absorbs most. The sphere's plasmon needs ε₁ near −3.5 and a small ε₂.", "From 0.3 eV, the lowest energy that is looked at, to 0.97 eV, ε₁ is negative for one polarisation and positive for another, and that is the widest of several such stretches. But to count as hyperbolic it has to be larger in size than ε₂ in both, and no such range is 0.05 eV wide. Within that stretch it comes nearest at 0.48 eV, where ε is −71 + 84i across c and 34 + 99i along c."]}, "run_times": {"this_property": ["r²SCAN single point with independent-particle optics (10 atoms, 384 k-points, 192-point k-mesh for the optics, 137 bands, k·p interpolation between the k-points): 1.7 min on 4 vCPUs (AMD EPYC)."]}}